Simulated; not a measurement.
{"material": "amorphous SiO₂/largely crystalline HfO₂ with an oxide layer of 75% Y and 25% P", "family": "dipole layers between amorphous silica and largely crystalline hafnia", "design": {"dopant": "P", "codopant": "Y", "share": 75}, "added_cations_1e14_per_cm2": {"P": 1.81, "Y": 5.44}, "method": "Learned potentials made this structure. NEP89 quenched the two films, and PET-MAD relaxed them, and then, with every mass set to 25 u, melted the middle of the stack at 5000 K, held it at 3200 K for 4.5 ps, cooled it to 1400 K in 9 ps and then to 100 K, and relaxed it. r²SCAN at 500 eV (PAW, Γ point, dipole correction) then relaxed it for up to 12 steps, towards 0.12 eV/Å. Atoms tagged 0 stayed where the potentials put them, and those tagged 2 moved as one body. The undoped stacks' and crystalline oxides' values were calculated beforehand in the DFT code, with the same PAW files. A threshold shift is the vacuum step of a blank, which is the same stack with a layer of HfO₂, less this stack's. In trials with P alone, no chain of bonds joined the silica to the hafnia in 3 of 16 cells. The shift of such a cell is that of two separate faces with the oxide between them, and not of a bonded gate stack.", "check_against_measurements": "This method missed its check: for six elements, differences between mean shifts were 0.32 V off, where 0.25 was allowed and predicting no change gives 0.44. That supports a large change's direction, and not its size. The other quantities are unchecked. No measured shift was compared for P. Measured with Y alone, in other stacks: −0.14 V for 0.1 nm of its oxide, and −0.22 V for 0.7 nm (Zheng et al., IEEE Transactions on Electron Devices, 2022).", "limits": "There is no silicon channel, gate metal or fixed charge, and the layer was put at the interface by hand. The potentials have no explicit long-range electrostatics. PET-MAD's energies favour large dipoles more than r²SCAN's do, so it probably exaggerates differences between layers. The slab's free faces can set its gap. The melt's height is fixed by an assumed volume for each oxide, which the added thickness mostly repeats.", "note": "This is one small glass. Its step scatters from glass to glass by 0.6 to 1.2 V, depending on the layer, so only the mean of many is a prediction. A state's shares are as the DFT code divides it among the atoms, and another division would give other shares.", "zero_of_the_shifts": "The blank only adds HfO₂ to HfO₂, which should shift nothing, yet its vacuum step lies 0.26 ± 0.05 V from that of the stack with no layer, for an unknown cause. So the zero of these shifts is unsure by about that much, and those from the blank were mostly more negative than the measured ones.", "threshold_shift_of_all_cells_V": {"mean": -0.339, "standard_error": 0.076, "cells": 128, "mean_from_the_stack_with_no_layer": -0.074}, "r2SCAN": {"vacuum_step_hafnia_less_silica_eV": -1.006, "slab_gap_eV": 4.497, "highest_filled_state_shares": {"O": 0.95, "Si": 0.0, "Hf": 0.02, "Y": 0.01, "P": 0.01}, "lowest_empty_state_shares": {"O": 0.4, "Si": 0.0, "Hf": 0.6, "Y": 0.0, "P": 0.0}, "threshold_shift_V": -0.586, "largest_force_left_eV_per_angstrom": 0.104, "dopants": {"P": {"effective_coordination_number": 3.96, "oxygen_bond_angstrom": 1.539, "share_of_its_oxygens_on_Si": 0.12, "share_of_its_oxygens_on_Hf": 0.5}, "Y": {"effective_coordination_number": 5.77, "oxygen_bond_angstrom": 2.301, "share_of_its_oxygens_on_Si": 0.32, "share_of_its_oxygens_on_Hf": 0.56}}, "Si_O_Si_bridges": 44, "oxygens_on_one_Si": 8, "O_O_bonds": 0}, "structure_from_the_learned_potentials": {"cell_angstrom": [10.5, 10.5, 29.0], "elements": "O O O Si O Si O Si O O O Si Si O Si O Si O O Si O O O Si Si O O O Si Si O Si O Si O Si O Si O Si O O Si O Si O O O O Si O O O O O O O O O O Si O Si O Si O O O O O Si O O O O O Hf O Hf Hf Hf Hf O O O O Hf O O Hf O O Hf O O Hf O O Hf O O O Hf O O O O Hf O Hf Hf O O O Hf O Hf O Hf O Hf O O Hf O O O O O O O O O O Hf Hf O Hf O Hf O O Hf O Y O O O O O O Y Y O O O P O Y Y Y O O O P O", "tags": "0001011001011100000101101101110001101010100110110100101011000011010100011111211122112121222222122211211121212212221112121112222121121121221221121111111111111111111111", "positions_angstrom": [[5.747, 2.725, 7.446], [1.735, 3.892, 5.478], [0.318, 4.396, 7.624], [6.384, 2.963, 8.927], [6.294, 5.914, 7.306], [5.784, 7.2, 10.469], [2.583, 4.62, 9.309], [0.259, 4.372, 5.997], [9.318, 0.576, 5.216], [5.711, 4.601, 16.009], [5.131, 6.697, 5.21], [9.776, 7.763, 13.203], [0.979, 4.982, 9.068], [2.667, 7.832, 12.346], [8.843, 1.992, 5.876], [10.344, 5.91, 5.594], [7.461, 5.685, 8.408], [9.013, 8.357, 5.856], [1.593, 8.544, 7.58], [9.589, 2.332, 13.241], [6.5, 4.325, 5.255], [5.513, 8.59, 9.643], [0.355, 8.896, 12.847], [5.953, 2.95, 5.857], [1.521, 8.074, 9.132], [6.248, 9.95, 13.506], [3.918, 0.04, 8.443], [0.171, 4.584, 10.441], [0.019, 4.965, 12.078], [4.209, 8.934, 8.765], [9.634, 3.344, 5.386], [9.035, 6.769, 6.058], [1.346, 0.962, 8.248], [3.916, 4.495, 10.256], [6.104, 7.846, 11.935], [6.416, 5.857, 5.677], [0.846, 8.878, 10.368], [2.049, 9.017, 6.097], [7.058, 1.764, 9.796], [10.226, 0.905, 8.279], [7.05, 6.456, 9.778], [4.352, 7.884, 7.549], [3.193, 3.701, 6.206], [0.934, 6.594, 9.015], [7.083, 9.132, 12.389], [0.735, 9.336, 5.24], [3.049, 8.253, 9.643], [4.576, 6.033, 10.679], [9.304, 1.963, 7.445], [8.221, 0.962, 10.674], [8.743, 6.346, 7.631], [9.842, 10.011, 7.552], [9.928, 7.361, 14.807], [4.4, 3.028, 5.293], [8.332, 8.441, 13.113], [3.531, 5.275, 6.687], [5.111, 3.624, 9.656], [3.537, 3.843, 11.665], [7.236, 1.981, 5.541], [2.794, 10.474, 6.205], [9.833, 9.723, 5.952], [7.792, 6.409, 5.103], [1.636, 9.022, 11.841], [2.521, 10.36, 12.119], [3.943, 6.858, 6.313], [9.584, 0.879, 9.769], [7.516, 4.09, 8.725], [9.851, 6.456, 12.255], [2.828, 7.73, 5.5], [3.059, 2.506, 7.328], [2.815, 0.906, 7.558], [8.984, 1.893, 14.699], [2.105, 1.917, 16.517], [2.044, 2.378, 20.01], [5.677, 10.27, 16.689], [1.499, 7.117, 16.072], [0.371, 5.628, 23.467], [5.577, 8.083, 20.266], [9.049, 4.297, 18.617], [0.163, 1.487, 19.661], [2.122, 8.293, 22.362], [7.369, 5.629, 23.467], [9.114, 2.897, 20.241], [8.541, 0.176, 16.844], [7.371, 6.882, 21.883], [4.1, 7.986, 18.135], [9.12, 8.292, 22.365], [5.666, 2.895, 20.322], [7.368, 4.158, 22.079], [5.617, 3.042, 22.369], [0.369, 9.408, 22.079], [9.118, 4.481, 23.894], [7.371, 0.377, 23.473], [7.368, 1.631, 21.891], [4.098, 3.109, 18.386], [0.37, 0.376, 23.473], [5.624, 9.73, 23.895], [2.12, 4.479, 23.897], [3.456, 7.257, 16.342], [0.396, 0.032, 18.354], [7.372, 9.41, 22.076], [7.311, 2.995, 18.211], [7.344, 6.862, 19.698], [3.806, 0.831, 14.302], [5.615, 1.674, 23.846], [9.265, 8.079, 20.067], [2.118, 6.922, 23.835], [0.436, 6.611, 19.8], [5.62, 6.924, 23.837], [3.868, 5.629, 23.465], [5.698, 4.352, 18.053], [3.866, 4.156, 22.077], [9.118, 9.728, 23.897], [9.121, 1.672, 23.846], [3.677, 0.693, 16.347], [2.041, 7.917, 20.194], [5.446, 9.427, 18.481], [2.117, 1.669, 23.848], [9.1, 9.47, 18.346], [5.617, 4.483, 23.891], [4.028, 1.683, 19.752], [3.622, 5.592, 17.623], [2.156, 5.382, 19.885], [2.118, 3.039, 22.372], [0.369, 6.881, 21.882], [3.87, 6.882, 21.882], [2.122, 9.727, 23.892], [5.133, 2.233, 16.12], [9.122, 6.922, 23.839], [8.828, 0.379, 19.81], [3.343, 9.228, 15.799], [0.37, 1.629, 21.89], [0.226, 5.329, 18.172], [7.269, 8.454, 18.361], [9.118, 3.041, 22.371], [3.733, 6.684, 19.709], [3.867, 1.63, 21.89], [5.622, 8.293, 22.363], [9.075, 5.578, 20.142], [3.872, 0.376, 23.472], [3.874, 9.409, 22.079], [10.408, 2.701, 18.042], [7.325, 1.742, 19.818], [0.37, 4.156, 22.08], [2.714, 2.098, 12.984], [4.208, 7.015, 14.551], [7.563, 10.017, 11.098], [3.956, 3.798, 14.367], [0.523, 9.472, 15.635], [9.518, 3.902, 12.781], [10.021, 7.894, 17.309], [3.366, 5.755, 12.965], [4.018, 9.242, 13.662], [3.686, 0.246, 18.422], [8.671, 1.605, 12.082], [5.534, 5.63, 19.62], [5.279, 3.426, 15.088], [0.648, 1.908, 13.385], [6.987, 0.906, 15.275], [2.048, 3.93, 18.094], [0.051, 1.1, 16.212], [1.422, 4.968, 12.847], [7.522, 5.554, 18.088], [5.824, 0.422, 19.77], [0.255, 8.026, 15.964], [6.363, 2.903, 14.169]]}, "structure_after_r2SCAN": {"cell_angstrom": [10.5, 10.5, 29.0], "elements": "O O O Si O Si O Si O O O Si Si O Si O Si O O Si O O O Si Si O O O Si Si O Si O Si O Si O Si O Si O O Si O Si O O O O Si O O O O O O O O O O Si O Si O Si O O O O O Si O O O O O Hf O Hf Hf Hf Hf O O O O Hf O O Hf O O Hf O O Hf O O Hf O O O Hf O O O O Hf O Hf Hf O O O Hf O Hf O Hf O Hf O O Hf O O O O O O O O O O Hf Hf O Hf O Hf O O Hf O Y O O O O O O Y Y O O O P O Y Y Y O O O P O", "tags": "0001011001011100000101101101110001101010100110110100101011000011010100011111211122112121222222122211211121212212221112121112222121121121221221121111111111111111111111", "positions_angstrom": [[5.747, 2.725, 7.446], [1.735, 3.892, 5.478], [0.318, 4.396, 7.624], [6.356, 2.979, 8.92], [6.294, 5.914, 7.306], [5.747, 7.225, 10.365], [2.584, 4.598, 9.206], [0.259, 4.372, 5.997], [9.318, 0.576, 5.216], [5.498, 5.04, 15.742], [5.131, 6.697, 5.21], [9.57, 7.902, 13.105], [0.997, 5.006, 9.025], [2.259, 7.973, 12.231], [8.843, 1.992, 5.876], [10.344, 5.91, 5.594], [7.461, 5.685, 8.408], [9.013, 8.357, 5.856], [1.593, 8.544, 7.58], [9.219, 2.591, 13.004], [6.5, 4.325, 5.255], [5.543, 8.622, 9.535], [-0.049, 9.156, 12.64], [5.953, 2.95, 5.857], [1.504, 8.113, 9.124], [6.098, 10.155, 13.168], [3.918, 0.04, 8.443], [0.168, 4.66, 10.384], [-0.102, 5.083, 11.975], [4.191, 8.95, 8.743], [9.634, 3.344, 5.386], [9.035, 6.769, 6.058], [1.346, 0.962, 8.248], [3.886, 4.537, 10.2], [5.932, 7.909, 11.823], [6.416, 5.857, 5.677], [0.681, 8.977, 10.198], [2.049, 9.017, 6.097], [6.98, 1.683, 9.65], [10.226, 0.905, 8.279], [7.051, 6.472, 9.767], [4.352, 7.884, 7.549], [3.193, 3.701, 6.206], [0.986, 6.612, 9.005], [6.949, 9.166, 12.238], [0.735, 9.336, 5.24], [3.021, 8.336, 9.662], [4.514, 6.105, 10.505], [9.304, 1.963, 7.445], [8.133, 0.94, 10.559], [8.743, 6.346, 7.631], [9.842, 10.011, 7.552], [9.78, 7.599, 14.727], [4.4, 3.028, 5.293], [8.049, 8.369, 13.077], [3.531, 5.275, 6.687], [5.099, 3.629, 9.686], [3.4, 4.045, 11.623], [7.236, 1.981, 5.541], [2.794, 10.474, 6.205], [9.833, 9.723, 5.952], [7.792, 6.409, 5.103], [1.299, 9.21, 11.727], [2.194, 10.52, 11.966], [3.943, 6.858, 6.313], [9.562, 0.926, 9.764], [7.516, 4.09, 8.725], [9.855, 6.614, 12.172], [2.828, 7.73, 5.5], [3.059, 2.506, 7.328], [2.815, 0.906, 7.558], [8.557, 2.396, 14.461], [1.876, 2.245, 15.494], [1.706, 3.012, 19.512], [5.395, 10.657, 16.212], [1.385, 7.515, 15.879], [0.023, 6.279, 22.956], [5.244, 8.726, 19.784], [8.714, 4.89, 18.108], [-0.156, 2.108, 19.146], [1.774, 8.943, 21.851], [7.022, 6.28, 22.956], [8.796, 3.522, 19.724], [8.25, 0.538, 16.312], [7.023, 7.532, 21.372], [3.804, 8.6, 17.688], [8.772, 8.943, 21.854], [5.31, 3.565, 19.743], [7.02, 4.808, 21.568], [5.269, 3.692, 21.858], [0.021, 10.058, 21.568], [8.77, 5.132, 23.383], [7.023, 1.027, 22.962], [7.02, 2.281, 21.38], [3.689, 3.628, 17.826], [0.022, 1.026, 22.962], [5.276, 10.38, 23.384], [1.772, 5.129, 23.386], [3.35, 7.733, 15.927], [0.11, 0.624, 17.891], [7.025, 10.06, 21.565], [7.027, 3.559, 17.732], [7.021, 7.447, 19.239], [3.871, 1.206, 13.835], [5.267, 2.324, 23.335], [8.91, 8.714, 19.648], [1.77, 7.572, 23.324], [0.071, 7.29, 19.246], [5.272, 7.574, 23.326], [3.521, 6.279, 22.954], [5.34, 4.896, 17.798], [3.518, 4.806, 21.566], [8.77, 10.378, 23.386], [8.773, 2.322, 23.335], [3.452, 1.057, 15.832], [1.711, 8.562, 19.69], [5.174, 9.997, 18.065], [1.769, 2.319, 23.337], [8.813, 10.038, 17.895], [5.269, 5.134, 23.38], [3.672, 2.264, 19.226], [3.465, 6.147, 17.302], [1.796, 6.036, 19.387], [1.77, 3.689, 21.861], [0.022, 7.531, 21.371], [3.522, 7.532, 21.371], [1.774, 10.377, 23.382], [4.92, 2.636, 15.785], [8.774, 7.572, 23.328], [8.492, 1.002, 19.26], [3.076, 9.628, 15.271], [0.022, 2.279, 21.379], [-0.114, 5.89, 17.677], [6.984, 9.016, 17.91], [8.77, 3.691, 21.86], [3.407, 7.324, 19.254], [3.519, 2.28, 21.379], [5.275, 8.943, 21.852], [8.763, 6.204, 19.621], [3.524, 1.026, 22.962], [3.526, 10.059, 21.568], [10.171, 3.27, 17.5], [7.004, 2.348, 19.322], [0.022, 4.806, 21.569], [2.325, 2.607, 13.17], [4.103, 7.383, 14.172], [7.606, 9.944, 10.956], [3.64, 4.286, 14.281], [0.301, 9.819, 15.348], [9.202, 4.116, 12.46], [9.968, 8.374, 17.191], [3.147, 6.012, 12.774], [3.836, 9.583, 13.198], [3.364, 0.804, 17.92], [8.322, 1.714, 11.957], [5.217, 6.258, 19.296], [5.038, 3.886, 14.837], [0.219, 2.058, 13.236], [6.612, 1.312, 14.758], [1.718, 4.633, 17.699], [-0.245, 1.534, 15.698], [1.23, 4.903, 12.863], [7.143, 6.125, 17.671], [5.484, 1.064, 19.278], [0.126, 8.398, 15.776], [6.016, 3.435, 13.786]]}, "run_times": ["melt and quench of 2 cells with the learned potential PET-MAD, 64 runs (166 atoms): 2,109 to 5,119 s each on 4 vCPUs (AMD EPYC, Intel Xeon).", "r²SCAN relaxation, 128 runs (166 atoms): 110 to 1,414 s each on 16 vCPUs (AMD EPYC, Intel Xeon).", "HSE06 single point, 4 runs (166 atoms): 738 to 1,141 s each on 16 vCPUs (Intel Xeon)."]}